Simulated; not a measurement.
{"formula": "K2Li4UO6", "space_group": "P-3m1", "property": "Bader charges", "method": {"name": "r²SCAN, with Bader's analysis of the density", "program": "our DFT code", "known_error": "In our tests on over 100 crystals, our DFT code's and VASP's mean charges of an element differed by 0.01 e in the median, and by about 0.3 e at most, in perchlorates, where our DFT code's match a calculation with all the electrons."}, "notes": ["A Bader charge is not an oxidation state: in a salt it's usually smaller, and in an alloy it also counts how the atoms share the space.", "Our own script averages the atoms' charges, and gives any maximum of the density on a bond between two like atoms of a non-metal or metalloid to those atoms.", "The values leave out spin–orbit coupling.", "The remaining notes are on the crystal's structure and ground state.", "Where empty 5f levels set the gap, that in r²SCAN can be far narrower than a hybrid functional's, and we haven't tested it against measurement.", "With spin–orbit coupling a gap in r²SCAN is usually too narrow, so it needn't be nearer the real one than the gap without."], "structure": {"cell": {"a": 6.038, "c": 5.587}, "sites": [["K", "2d", "1/3", "2/3", 0.0387], ["Li", "1a", 0, 0, 0], ["Li", "3f", 0.5, 0, 0.5], ["U", "1b", 0, 0, 0.5], ["O", "6i", 0.1648, 0.8352, 0.7064]], "relaxed_in": "r²SCAN", "starting_structure": "a calculated one from the Materials Project"}, "values": {"mean_charges_e": {"K": 0.83, "Li": 0.9, "U": 2.84, "O": -1.35}, "mean_basin_volumes_Å3": {"K": 19.8, "Li": 3.6, "U": 13.8, "O": 18.1}}, "ground_state": {"method": "r²SCAN", "program": "our DFT code", "energy_above_hull_meV_per_atom": 155, "magnetic_order": "none"}, "run_times": {"this_property": ["Our DFT code, r²SCAN single point with Bader charges (13 atoms, 252 k-points): 16 s on 4 vCPUs (AMD EPYC)."]}}